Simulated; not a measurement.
{"formula": "Pd2Au6Bi", "space_group": "C2/m", "property": "electric field gradients and quadrupole couplings", "method": {"name": "r²SCAN", "program": "our DFT code", "known_error": "These runs use's own PAW data, which differ from the ground state's."}, "notes": ["Spin–orbit coupling is left out, which can move the gradients at and beside Au and Bi. In our tests it moved some heavy elements' by next to nothing, and Bi's in Bi₂Se₃ by over half."], "values": {"sites": {"Pd": {"Vzz_1e21_V_per_m2": -3.79, "asymmetry": 0.2, "isotope": "105Pd", "quadrupole_coupling_size_MHz": 60.4, "highest_NQR_line_MHz": 18.0}, "Au1": {"Vzz_1e21_V_per_m2": 7.01, "asymmetry": 0.55, "isotope": "197Au", "quadrupole_coupling_size_MHz": 92.7, "highest_NQR_line_MHz": 48.7}, "Au2": {"Vzz_1e21_V_per_m2": 5.97, "asymmetry": 0.29, "isotope": "197Au", "quadrupole_coupling_size_MHz": 79.0, "highest_NQR_line_MHz": 40.0}, "Au3": {"Vzz_1e21_V_per_m2": -5.89, "asymmetry": 0.34, "isotope": "197Au", "quadrupole_coupling_size_MHz": 77.9, "highest_NQR_line_MHz": 39.7}, "Bi": {"Vzz_1e21_V_per_m2": 34.5, "asymmetry": 0.31, "Vzz_axis": "along a", "isotope": "209Bi", "quadrupole_coupling_size_MHz": 352, "highest_NQR_line_MHz": 58.3}}}, "structure": {"cell": {"a": 12.973, "b": 4.166, "c": 6.385, "beta": 110.08}, "sites": [["Pd", "4i", 0.4522, 0, 0.6781], ["Au", "4i", 0.1095, 0, 0.6469], ["Au", "4i", 0.2336, 0, 0.3449], ["Au", "4i", 0.3254, 0, 0.9903], ["Bi", "2a", 0, 0, 0]], "relaxed_in": "r²SCAN", "starting_structure": "a calculated one from the Alexandria database"}, "ground_state": {"method": "r²SCAN", "program": "our DFT code", "energy_above_hull_meV_per_atom": 62, "magnetic_order": "none"}, "notes_on_the_results": {"notes": ["The gradients are for atoms at rest. Vzz is the tensor's principal value of largest size. A coupling is the size of eQVzz/h, for the isotope's tabulated quadrupole moment Q (Stone, IAEA, INDC(NDS)-0833, 2021, and for Bi arXiv:2503.19488). A site's number counts its element's sites in the structure's order.", "By Löwdin's projections in our DFT code, Bi's p orbital along the axis of Vzz holds 1.04 electrons, and the two across it 1.08 each on average. These counts move charge from anions to cations, so they compare only between sites with like neighbours, and to about 0.03 electron. In our tests an imbalance of under 0.2 electron followed the gradient poorly.", "The gradient at Pd is what is left of large parts that cancel. In our repeats of gradients over 0.3 × 10²¹ V/m² that passed our other checks, our DFT code's and VASP's sizes differed by over a quarter at 3 of 36 sites of Pd.", "The gradient at Au1, Au2 and Au3 is less sure than the known error says. Those of linear gold(I) were 11 to 38% too small, and those of square-planar gold(III) up to 1.9 mm/s off, most of all where the measured one is near zero.", "At Pd, Au1, Au2 and Au3, a coarser mesh of k-points may change the gradient by up to a quarter, or by 0.04 × 10²¹ V/m² where it is small."]}, "run_times": {"this_property": ["Our DFT code, r²SCAN single point with electric field gradients (9 atoms, 2,640 k-points): 3.2 min on 16 vCPUs (Intel Xeon).", "Our DFT code, r²SCAN single point with electric field gradients on a coarser k-mesh as a check (9 atoms, 1,250 k-points): 55 s on 16 vCPUs (Intel Xeon).", "Our DFT code, r²SCAN single point (9 atoms, 576 k-points): 19 s on 16 vCPUs (AMD EPYC).", "Together these used 70 vCPU-minutes."]}}